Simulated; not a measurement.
{"formula": "Ca11AlSb9", "space_group": "Iba2", "property": "Bader charges", "method": {"name": "r²SCAN+rVV10, with Bader's analysis of the density", "program": "our DFT code", "known_error": "In our tests on over 100 crystals, our DFT code's and VASP's mean charges of an element differed by 0.01 e in the median, and by about 0.3 e at most, in perchlorates, where our DFT code's match a calculation with all the electrons."}, "notes": ["Sites are numbered by element in the order of the structure's list, and are given only where an element's atoms differ by 0.05 e or more.", "A Bader charge is not an oxidation state: in a salt it's usually smaller, and in an alloy it also counts how the atoms share the space.", "Our own script averages the atoms' charges, and gives any maximum of the density on a bond between two like atoms of a non-metal or metalloid to those atoms.", "The values leave out spin–orbit coupling.", "The remaining notes are on the crystal's structure and ground state.", "The gap in r²SCAN+rVV10 is typically 20 to 30% too narrow, by our tests.", "With spin–orbit coupling a gap in r²SCAN+rVV10 is usually too narrow, so it needn't be nearer the real one than the gap without."], "caution": "The crystal's structure or ground state is in some doubt; see the notes after the results.", "values": {"mean_charges_e": {"Ca": 1.39, "Al": 1.43, "Sb": -1.86}, "charges_of_unlike_sites_e": {"Sb1": -2.04, "Sb2": -1.46, "Sb3": -1.96, "Sb4": -1.93, "Sb5": -2.0}, "mean_basin_volumes_Å3": {"Ca": 15.4, "Al": 12.3, "Sb": 47.9}}, "structure": {"cell": {"a": 11.769, "b": 12.456, "c": 16.72}, "sites": [["Ca", "4a", 0, 0, 0], ["Ca", "8c", 0.0728, 0.2761, 0.0188], ["Ca", "8c", 0.0925, 0.2741, 0.3383], ["Ca", "8c", 0.1611, 0.1754, 0.6786], ["Ca", "8c", 0.1833, 0.4423, 0.8067], ["Ca", "8c", 0.1829, 0.4475, 0.5507], ["Al", "4a", 0, 0, 0.2812], ["Sb", "4b", 0, 0.5, 0.4273], ["Sb", "8c", 0.0355, 0.3905, 0.181], ["Sb", "8c", 0.1306, 0.1144, 0.1761], ["Sb", "8c", 0.1425, 0.1353, 0.8651], ["Sb", "8c", 0.1764, 0.1777, 0.4972]], "relaxed_in": "r²SCAN+rVV10", "starting_structure": "a calculated one from the Materials Project"}, "ground_state": {"method": "r²SCAN+rVV10", "program": "our DFT code", "energy_above_hull_meV_per_atom": 2, "magnetic_order": "none"}, "notes_on_the_results": {"notes": ["The remaining notes are on the crystal's structure and ground state.", "The ground state's band edges weren't searched for again with spin–orbit coupling, so its gap with that may be too wide."]}, "run_times": {"this_property": ["Our DFT code, r²SCAN+rVV10 single point with Bader charges (42 atoms, 45 k-points): 84 s on 16 vCPUs (AMD EPYC)."]}}